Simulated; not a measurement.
{"series": "Guests as interstitials at the Σ5 (310)[001] symmetric tilt boundary of IrAl (CsCl type)", "what_changes": "the guest", "about": "These values are gathered from the members' own records, and the series may have further members that aren't given here. A pair of members is compared in the methods that have both. The methods disagree on it if two put it in opposite orders, each by more than any stated margin, and it's otherwise too close to tell if one is within that margin. Signs are counted likewise. A percentage is null where the mean size is within the margin. Agreement between methods doesn't show that they're right.", "quantities": [{"quantity": "segregation energy, in eV: the guest's lowest form at the boundary less its lowest in the bulk, so negative where it's bound", "methods_and_checks": [{"for": ["H as an interstitial"], "about": "r²SCAN relaxations, from a learned potential's search, with the other methods as single points on those structures, scaled to their own lattices. They're at 0 K, with one guest in a small periodic cell. A guest is kept to its named sort of site, in the bulk too, though it may prefer another. In our tests on 6 cases in conducting compounds, twice the area moved the lowest segregation energy by 0.03 eV on average (3% of the mean size, and at most 0.05 eV), and the change in the work of separation by 0.02 eV on average (2% of the mean size, and at most 0.03 eV). Harder searches on other potentials found a form over 0.05 eV lower, in the bulk or at the boundary, in 1 of 20 random cases, and on the faces in 1 of 20. The wider cells were of NiAl, RuAl and TiN, the searches were in those, ZrN and TaN, and neither had a silicide or an antisite. An added guest in a conducting compound has many forms. Too few measurements could be compared to pass or fail our segregation energies in conducting compounds. Against the only one, a loosely measured free energy in NiAl, r²SCAN bound the guest too strongly, by 438% of the measured size."}, {"for": ["N as an interstitial", "O as an interstitial", "F as an interstitial"], "about": "r²SCAN relaxations, from a learned potential's search, with the other methods as single points on those structures, scaled to their own lattices. They're at 0 K, with one guest in a small periodic cell. A guest is kept to its named sort of site, in the bulk too, though it may prefer another. In our tests on 6 cases in conducting compounds, twice the area moved the lowest segregation energy by 0.03 eV on average (3% of the mean size, and at most 0.05 eV), and the change in the work of separation by 0.02 eV on average (2% of the mean size, and at most 0.03 eV). Harder searches on other potentials found a form over 0.05 eV lower, in the bulk or at the boundary, in 1 of 20 random cases, and on the faces in 1 of 20. The wider cells were of NiAl, RuAl and TiN, the searches were in those, ZrN and TaN, and neither had a silicide or an antisite. An added guest in a conducting compound has many forms. The perfect crystal's energy, from which a segregation energy counts, is corrected to a cell of 432 sites, by r²SCAN's change there, in every method. Too few measurements could be compared to pass or fail our segregation energies in conducting compounds. Against the only one, a loosely measured free energy in NiAl, r²SCAN bound the guest too strongly, by 438% of the measured size."}], "members": [{"member": "H as an interstitial", "r²SCAN": -1.62, "PBEsol": -1.53, "RPBE": -1.42}, {"member": "N as an interstitial", "r²SCAN": -2.74, "PBEsol": -2.48, "RPBE": -2.3}, {"member": "O as an interstitial", "r²SCAN": -3.03, "PBEsol": -2.73, "RPBE": -2.66}, {"member": "F as an interstitial", "r²SCAN": -3.85, "PBEsol": -3.66, "RPBE": -3.44}], "agreement": {"margin": 0.05, "all methods": {"on_each_member's_sign": {"agree": 4, "disagree": 0}, "on_each_pair's_order": {"agree": 6, "disagree": 0}}, "PBEsol against r²SCAN": {"on_each_member's_sign": {"agree": 4, "disagree": 0}, "on_each_pair's_order": {"agree": 6, "disagree": 0}, "mean_difference": 0.21, "mean_absolute_difference_as_percent_of_the_mean_size": 7.5, "mean_absolute_difference_in_changes_between_members_as_percent_of_their_mean_size": 10.0}, "RPBE against r²SCAN": {"on_each_member's_sign": {"agree": 4, "disagree": 0}, "on_each_pair's_order": {"agree": 6, "disagree": 0}, "mean_difference": 0.355, "mean_absolute_difference_as_percent_of_the_mean_size": 12.6, "mean_absolute_difference_in_changes_between_members_as_percent_of_their_mean_size": 10.9}}}, {"quantity": "change in the ideal work of separation, in eV for each guest, when the boundary is parted into two free faces, with the guest in its lowest form on or just under either face", "methods_and_checks": ["r²SCAN relaxations, from a learned potential's search, with the other methods as single points on those structures, scaled to their own lattices. They're at 0 K, with one guest in a small periodic cell. A guest is kept to its named sort of site, in the bulk too, though it may prefer another. In our tests on 6 cases in conducting compounds, twice the area moved the lowest segregation energy by 0.03 eV on average (3% of the mean size, and at most 0.05 eV), and the change in the work of separation by 0.02 eV on average (2% of the mean size, and at most 0.03 eV). Harder searches on other potentials found a form over 0.05 eV lower, in the bulk or at the boundary, in 1 of 20 random cases, and on the faces in 1 of 20. The wider cells were of NiAl, RuAl and TiN, the searches were in those, ZrN and TaN, and neither had a silicide or an antisite. An added guest in a conducting compound has many forms. Too few measurements could be compared to pass or fail our changes to cohesion in conducting compounds. r²SCAN had the right sign for 0 of 2 guests that mechanical tests find to strengthen NiAl's boundaries, or for 2 of 2 with the guest left where the cut finds it. No other compound was checked."], "members": [{"member": "H as an interstitial", "note": "In a form that counts on the faces, the pushed Al atom lies 4.4 Å from the guest. So they're nearly two separate defects, which may gain more by parting further than was allowed.", "r²SCAN": -1.05, "PBEsol": -0.97, "RPBE": -0.93}, {"member": "N as an interstitial", "r²SCAN": -0.57, "PBEsol": -0.48, "RPBE": -0.64}, {"member": "O as an interstitial", "r²SCAN": -1.23, "PBEsol": -1.25, "RPBE": -1.38}, {"member": "F as an interstitial", "r²SCAN": -2.5, "PBEsol": -2.49, "RPBE": -2.77}], "agreement": {"margin": 0.05, "all methods": {"on_each_member's_sign": {"agree": 4, "disagree": 0}, "on_each_pair's_order": {"agree": 6, "disagree": 0}}, "PBEsol against r²SCAN": {"on_each_member's_sign": {"agree": 4, "disagree": 0}, "on_each_pair's_order": {"agree": 6, "disagree": 0}, "mean_difference": 0.04, "mean_absolute_difference_as_percent_of_the_mean_size": 3.7, "mean_absolute_difference_in_changes_between_members_as_percent_of_their_mean_size": 6.7}, "RPBE against r²SCAN": {"on_each_member's_sign": {"agree": 4, "disagree": 0}, "on_each_pair's_order": {"agree": 6, "disagree": 0}, "mean_difference": -0.0925, "mean_absolute_difference_as_percent_of_the_mean_size": 11.4, "mean_absolute_difference_in_changes_between_members_as_percent_of_their_mean_size": 20.9}}}]}